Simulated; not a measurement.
{"formula": "Na14Fe2O9", "space_group": "P-1", "property": "electric field gradients and quadrupole couplings", "method": {"name": "r²SCAN+U (U = 2.5 eV on Fe)", "program": "dft", "known_error": "In our tests on 74 crystals, none a known magnet or with a U, 83 quadrupole couplings lay typically 10% from the measured ones, but small ones can be far off, and in four salts with nearly degenerate d orbitals Fe's Mössbauer splittings were mostly 1.6 to 3 times too large."}, "notes": ["The gradients are for atoms at rest. Vzz is the tensor's principal value of largest size. A coupling is the size of eQVzz/h, for the isotope's tabulated quadrupole moment Q (Stone, IAEA, INDC(NDS)-0833, 2021). A site's number counts its element's sites in the structure's order.", "The gradients are those of the magnetic state, whose order, uneven filling of the orbitals or slight distortion can give a site a gradient or an asymmetry that the structure's symmetry forbids. Where it makes a site's atoms differ, the largest is given. An NQR line leaves out the hyperfine field of that order, which would split it.", "The remaining notes are on the crystal's structure and ground state.", "In our tests on oxides, the gap in r²SCAN with a U missed measured ones by 0.5 eV on average, and was about as often too wide as too narrow.", "r²SCAN+U can choose the wrong magnetic order, or give one to a crystal that really has none."], "caution": "The crystal's structure or ground state is in some doubt; see the notes after the results.", "structure": {"cell": {"a": 6.564, "b": 6.624, "c": 9.269, "alpha": 89.15, "beta": 89.65, "gamma": 59.87}, "sites": [["Na", "2i", 0, 1.0015, 0.2521], ["Na", "2i", 0.0379, 0.6405, 0.0927], ["Na", "2i", 0.0638, 0.3131, 0.4068], ["Na", "2i", 0.3117, 0.6264, 0.4086], ["Na", "2i", 0.3225, 0.0374, 0.0914], ["Na", "2i", 0.3605, 0.6794, 0.9087], ["Na", "2i", 0.3782, 0.9309, 0.5909], ["Fe", "2i", 0.3324, 0.3309, 0.7394], ["O", "1a", 0, 0, 0], ["O", "2i", 0.0586, 0.2992, 0.6609], ["O", "2i", 0.3064, 0.6402, 0.6655], ["O", "2i", 0.3322, 0.3373, 0.9589], ["O", "2i", 0.3607, 0.9482, 0.3375]], "relaxed_in": "r²SCAN+U (U = 2.5 eV on Fe)", "starting_structure": "a calculated one from the Materials Project"}, "values": {"sites": {"Na1": {"Vzz_1e21_V_per_m2": -0.34, "asymmetry": 0.42, "Vzz_axis": "towards a neighbouring O", "isotope": "23Na", "quadrupole_coupling_size_MHz": 0.866, "highest_NQR_line_MHz": 0.445}, "Na2": {"Vzz_1e21_V_per_m2": -1.4, "asymmetry": 0.69, "Vzz_axis": "at 22° to its shortest bond (to O)", "isotope": "23Na", "quadrupole_coupling_size_MHz": 3.52, "highest_NQR_line_MHz": 1.89}, "Na3": {"Vzz_1e21_V_per_m2": -1.33, "asymmetry": 0.65, "Vzz_axis": "at 27° to its shortest bond (to O)", "isotope": "23Na", "quadrupole_coupling_size_MHz": 3.35, "highest_NQR_line_MHz": 1.79}, "Na4": {"Vzz_1e21_V_per_m2": -1.38, "asymmetry": 0.51, "Vzz_axis": "at 30° to its shortest bond (to O)", "isotope": "23Na", "quadrupole_coupling_size_MHz": 3.48, "highest_NQR_line_MHz": 1.81}, "Na5": {"Vzz_1e21_V_per_m2": -1.38, "asymmetry": 0.78, "Vzz_axis": "at 29° to its shortest bond (to O)", "isotope": "23Na", "quadrupole_coupling_size_MHz": 3.48, "highest_NQR_line_MHz": 1.91}, "Na6": {"Vzz_1e21_V_per_m2": -1.53, "asymmetry": 0.69, "Vzz_axis": "at 26° to its shortest bond (to O)", "isotope": "23Na", "quadrupole_coupling_size_MHz": 3.84, "highest_NQR_line_MHz": 2.07}, "Na7": {"Vzz_1e21_V_per_m2": -1.35, "asymmetry": 0.75, "Vzz_axis": "at 26° to its shortest bond (to O)", "isotope": "23Na", "quadrupole_coupling_size_MHz": 3.39, "highest_NQR_line_MHz": 1.85}, "Fe": {"Vzz_1e21_V_per_m2": 19.1, "asymmetry": 0.01}, "O1": {"Vzz_1e21_V_per_m2": -0.37, "asymmetry": 0.2, "isotope": "17O", "quadrupole_coupling_size_MHz": 0.227, "highest_NQR_line_MHz": 0.068}, "O2": {"Vzz_1e21_V_per_m2": 2.4, "asymmetry": 0.69, "isotope": "17O", "quadrupole_coupling_size_MHz": 1.48, "highest_NQR_line_MHz": 0.413}, "O3": {"Vzz_1e21_V_per_m2": 2.32, "asymmetry": 0.39, "isotope": "17O", "quadrupole_coupling_size_MHz": 1.44, "highest_NQR_line_MHz": 0.419}, "O4": {"Vzz_1e21_V_per_m2": 2.95, "asymmetry": 0.24, "isotope": "17O", "quadrupole_coupling_size_MHz": 1.83, "highest_NQR_line_MHz": 0.541}, "O5": {"Vzz_1e21_V_per_m2": 2.38, "asymmetry": 0.42, "isotope": "17O", "quadrupole_coupling_size_MHz": 1.47, "highest_NQR_line_MHz": 0.428}}}, "ground_state": {"method": "r²SCAN+U", "program": "dft", "energy_above_hull_meV_per_atom": 45, "magnetic_order": "ferromagnetic", "kind_of_order_is_decided_in_this_method": false}, "notes_on_the_results": {"notes": ["The remaining notes are on the crystal's structure and ground state.", "The magnetic order is undecided, since the lowest states are too close to rank with confidence.", "The gap depends on the order: in r²SCAN+U and on the same k-points, another state, with opposed spins and no net moment, has a gap that is 0.09 eV wider.", "The electrons with a U may settle in several states, and this is the lowest that a search found in this cell."]}, "run_times": {"this_property": ["r²SCAN+U single point with electric field gradients (25 atoms, 120 k-points, spin-polarised): 4.3 min on 16 vCPUs (Intel Xeon)."]}}